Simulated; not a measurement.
{"formula": "K2FeNp3O12", "space_group": "C2/m", "property": "effective masses", "method": {"name": "r²SCAN without spin–orbit coupling or phonons, as the bare bands' conductivity masses, averaged over each edge's carriers at 300 K", "program": "The DFT code and BoltzTraP2 26.3.1"}, "notes": ["A carrier's mass is the harmonic mean over directions.", "The distance to the next band is the least at one k-point, among the states within 0.1 eV of the edge.", "A density-of-states mass is that of one band with both spins which would hold as many carriers.", "The moments are held in their order, which a real crystal may have lost at 300 K. Another order, even of nearly the same energy, can halve or double a heavy mass.", "Values are capped at 50 mₑ. A heavier mass is only rough, and the interpolation's noise can make it far too light.", "In reality an actinide's 5f bands are much changed by spin–orbit coupling and by correlation, which are left out, so the figures for any edge that is made of them are only a rough guide.", "Coordinates of k are in the reciprocal axes of the conventional cell.", "The remaining notes are on the crystal's structure and ground state.", "A partly filled 5f shell has several states in r²SCAN, and a calculation can end in one that is up to 0.1 eV per atom above the lowest, with another gap and another ranking of the magnetic orders. An order of the 5f electrons can distort a crystal far more here than it really does: in our tests it strained a cubic one by 3.5%.", "The ground state's moments on neptunium are the spins alone, without the orbital moments that spin–orbit coupling brings. The real moments on neptunium, and their order, may be quite different, or they may vanish.", "r²SCAN puts the filled 5f levels of neptunium too high and the empty ones too low, so the real gap may be much wider than r²SCAN's, as it was by 1.5 to 2 eV in our tests of three dioxides.", "With spin–orbit coupling a gap in r²SCAN is usually too narrow, so it needn't be nearer the real one than the gap without.", "r²SCAN can choose the wrong magnetic order, or give one to a crystal that really has none."], "caution": "Some of these results are doubtful; see the notes after them.", "structure": {"cell": {"a": 12.464, "b": 7.766, "c": 7.414, "beta": 120.89}, "sites": [["K", "4i", 0.3915, 0, 0.6845], ["Fe", "2a", 0, 0, 0], ["Np", "2c", 0, 0, 0.5], ["Np", "4e", 0.25, 0.25, 0], ["O", "4i", 0.0575, 0, 0.3059], ["O", "4i", 0.3277, 0, 0.0607], ["O", "8j", 0.1232, 0.1839, 0.0609], ["O", "8j", 0.1273, 0.1896, 0.6724]], "relaxed_in": "r²SCAN", "starting_structure": "a calculated one from the Alexandria database"}, "values": {"electron_mass_mₑ": "over 50", "electron_masses_by_direction_mₑ": {"at 11° from the normal to the ab plane": "over 50", "along b": "over 50", "at 11° from a": "over 50"}, "electron_density_of_states_mass_mₑ": 26, "effective_density_of_conduction_states_at_300_K_per_cm3": 3.4e+21, "conduction_bottom_at": "zone-boundary point k = (1, 0, 0)", "distance_to_the_next_conduction_band_of_its_spin_eV": 0.48, "distance_to_the_conduction_bottom_of_the_other_spin_eV": 0.05, "hole_mass_mₑ": "over 50", "hole_masses_by_direction_mₑ": {"along b": 24, "across that direction": "over 50"}, "hole_density_of_states_mass_mₑ": 20, "effective_density_of_valence_states_at_300_K_per_cm3": 2.2e+21, "valence_top_at": "zone-boundary point k = (1, 0, 0)", "distance_to_the_next_valence_band_of_its_spin_eV": 0.0, "distance_to_the_valence_top_of_the_other_spin_eV": 0.38}, "ground_state": {"method": "r²SCAN", "program": "dft", "energy_above_hull_meV_per_atom": 84, "magnetic_order": "ferromagnetic"}, "notes_on_the_results": {"notes": ["Electrons, whose edge lies at the zone-boundary point k = (1, 0, 0): 3200 mₑ at 11° from the normal to the ab plane, 9500 along b and 14000 at 11° from a, with a harmonic mean of 6100. Their density-of-states mass, that of one band with both spins which would hold as many carriers as all their valleys do, is 26.3 mₑ. At the edge's own wavevector, the next band of its spin lies 0.68 eV higher. Among the states within 0.1 eV of the edge, that vertical distance falls to about 0.48 eV. The other spin's edge lies about 0.05 eV higher.", "Holes, whose edge lies at the zone-boundary point k = (1, 0, 0): 24.1 mₑ along b and over 4700 across that direction, with a harmonic mean of 72. Their density-of-states mass, that of one band with both spins which would hold as many carriers as all their valleys do, is 19.9 mₑ. At the edge's own wavevector, the next band of its spin lies 0.08 eV lower. Among the states within 0.1 eV of the edge, that vertical distance falls to zero. The other spin's edge lies about 0.38 eV lower.", "The gap of these bands, 0.67 eV, is well under HSE06's, 2.73, so their edges may be other states than the real ones, or have other shapes.", "A check of the slopes at some points suggests that the interpolation makes the holes about 12% too heavy.", "The remaining notes are on the crystal's structure and ground state.", "The crystal's relaxation began in space group R-3m with 18 atoms in the primitive cell, and didn't keep that symmetry."], "on_the_method": {"known_error": "We have no test on magnets or on bands as narrow as its electrons' and holes', whose masses depend strongly on the functional, and whose real carriers often hop as small polarons."}}, "run_times": {"this_property": ["r²SCAN single point with band energies, 5 runs (18 atoms, 5×5×5 k-mesh, spin-polarised): from 22 s (bands at 1 k-point) to 2.9 min (bands at 320 k-points) on 16 vCPUs, summing to 6.8 min.", "BoltzTraP2, band interpolation and Boltzmann transport (18 atoms, 8 bands, 81 irreducible k-points): 5 s on 4 vCPUs (AMD EPYC).", "Together these used 1.8 vCPU-hours."]}}